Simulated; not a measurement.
{"formula": "Ba6As2NBr3", "space_group": "C2/m", "property": "relaxed structure and formation energy", "method": {"name": "r²SCAN+rVV10", "program": "dft"}, "notes": ["A learned potential took the relaxation's first steps, and DFT finished it. No distortion of lower symmetry was looked for, except any that an order of spins or orbitals brings, so the crystal may be unstable against one.", "The hull is built from a list of measured and predicted phases of these elements, in the same method. Most of those were relaxed by a learned potential and then loosely by DFT, which in a few left the potential's cell as it was.", "A label such as Ba1 counts that element's sites, in the structure's order.", "Our list of phases has no other structure of this formula, so none was compared.", "The gap in r²SCAN+rVV10 is typically 20 to 30% too narrow, by our tests."], "values": {"formation_energy_eV_per_atom": -1.727, "energy_above_hull_meV_per_atom": 32, "cohesive_energy_eV_per_atom": 4.12, "band_gap_eV": 1.34, "gap_is_direct": false, "least_direct_gap_eV": 1.39, "density_g_per_cm3": 4.86, "volume_Å3_per_atom": 34.97, "magnetic_order": "none", "dimensions_of_bonding": 3, "is_polar": false, "nearest_neighbours_Å": {"Ba–N": 2.84, "Ba–As": 3.2, "Ba–Br": 3.39}, "neighbours": {"Ba1": "1 N at 2.84 Å, 2 As at 3.20 Å and 3 Br (2 at 3.45 and 1 at 3.72 Å) [BaNAs₂Br₃ octahedron, angles 79 to 98°]", "Ba2": "1 N at 2.87 Å, 2 As at 3.20 Å and 3 Br (1 at 3.39, 1 at 3.41 and 1 at 3.63 Å) [BaNAs₂Br₃ octahedron, angles 79 to 98°]", "As": "6 Ba at 3.20 Å", "N": "6 Ba (2 at 2.84 and 4 at 2.87 Å)", "Br1": "6 Ba (4 at 3.39 and 2 at 3.72 Å)", "Br2": "6 Ba (2 at 3.41, 2 at 3.45 and 2 at 3.63 Å)"}, "shortest_distances_of_other_pairs_Å": {"Ba–Ba": 3.99}, "lowest_mixture_of_other_formulas": [{"formula": "Ba2AsBr", "space_group": "R-3m", "share_of_atoms": 0.667, "formation_energy_eV_per_atom": -1.892, "structure_is_from": "OQMD"}, {"formula": "Ba2NBr", "space_group": "R-3m", "share_of_atoms": 0.333, "formation_energy_eV_per_atom": -1.494, "structure_is_from": "the Materials Project"}], "energy_above_that_mixture_meV_per_atom": 32}, "structure": {"cell": {"a": 7.863, "b": 13.63, "c": 8.267, "beta": 108.7}, "sites": [["Ba", "4i", 0.2292, 0, 0.7959], ["Ba", "8j", 0.2198, 0.1505, 0.2066], ["As", "4g", 0, 0.3336, 0], ["N", "2a", 0, 0, 0], ["Br", "2d", 0, 0.5, 0.5], ["Br", "4h", 0, 0.1716, 0.5]], "relaxed_in": "r²SCAN+rVV10", "before_relaxation": {"source": "a calculated one from the Alexandria database", "space_group": "C2/m", "cell": {"a": 7.976, "b": 13.826, "c": 8.442, "beta": 108.49}, "sites": [["Ba", "4i", 0.2314, 0, 0.7987], ["Ba", "8j", 0.2193, 0.1507, 0.2046], ["As", "4g", 0, 0.3331, 0], ["N", "2a", 0, 0, 0], ["Br", "2d", 0, 0.5, 0.5], ["Br", "4h", 0, 0.1675, 0.5]]}}, "notes_on_the_results": {"notes": ["Through its 2 As, 1 N and 3 Br, each Ba shares edges with 12 Ba, and corners with 6 Ba (Ba–N/As/Br–Ba 170 to 180°).", "The formation energy is relative to bcc Ba, grey As, N₂ molecules and solid Br₂.", "No moments survive from a start with parallel spins.", "The band gap is indirect, from a point near k = (0.62, 0, −0.47) to the zone-boundary point k = (0, 1, 0). The least direct gap lies at the zone-boundary point k = (0, 1, 0). Here k is in the reciprocal axes of the conventional cell."], "on_the_method": {"known_error": "On compounds with a large volume per atom in our tests, it missed measured formation enthalpies by 0.06 eV per atom and volumes by 1.7% on average. Its competing phases and elements may have used any of our builds. Put on one zero, their energies agreed within 0.13 meV per atom in nine of ten, but about one magnetic run in fifty ended in another state."}}, "run_times": {"relaxation_and_ground_state": ["The learned potential PET-MAD, first guess at the structure, which DFT may not use (12 atoms): 8 s on 4 vCPUs (AMD EPYC).", "r²SCAN+rVV10 single point (12 atoms, 3×3×3 k-mesh, spin-polarised): 15 s on 4 vCPUs (Intel Xeon).", "r²SCAN+rVV10 single point (12 atoms, 100 k-points): 11 s on 16 vCPUs (Intel Xeon).", "r²SCAN+rVV10 relaxation (12 atoms, 3×3×3 k-mesh, 6 steps): 7 s on 16 vCPUs (Intel Xeon).", "r²SCAN+rVV10 single point with band energies, 3 runs (12 atoms, 3×3×3 k-mesh): from 10 s (bands at 45 k-points) to 22 s (bands at 82 k-points) on 16 vCPUs (Intel Xeon), summing to 44 s.", "Together these used 18 vCPU-minutes."]}}